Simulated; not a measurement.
{"formula": "KPu2Cl7", "space_group": "Cmmm", "property": "orbital make-up of the electronic states", "method": {"name": "r²SCAN+U (U = 1 eV on Pu), with Löwdin's projections of the states", "program": "dft", "known_error": "We haven't tested it with a U on an f shell, and without a U another choice of orbitals often changes a share by 10 to 60% of itself, and typically moves a centre by 0.1 eV, or by 0.3 for an early metal's d and 0.7 for a metal's p."}, "notes": ["The DFT code projects the states on free atoms' orbitals, made orthogonal by Löwdin's method, and our own script averages over energy, so counts and shares are approximate.", "A shell's centre is the mean energy of the middle 80% of its filled states, over all its element's atoms, and its marks are the means around their 10% and 90% points. Its count includes its share of the bonds, so a formally empty shell has one too.", "Energies are from the valence-band top, and states are counted down to −12 eV, or −17 for K 3p, Pu 6d and Cl 3p. A shell may have gaps between its marks, so its centre is a mean and needn't be a level. Weight in a distant band can pull a mark far out, and the centre too.", "The U lowers the filled states of the shell that it acts on and raises the empty ones, so these figures depend on its size.", "In reality the 5f states of Pu are much changed by spin–orbit coupling and by correlation, which are left out, so their figures are only a rough guide.", "The shares of the highest filled and the lowest empty state are means over any states that are degenerate with them. Those within 0.3 eV can differ, since a flatter band nearby can outweigh that state.", "The rest of the states lies in shells that aren't named, such as most elements' outer s, or in no orbital, as between the atoms. Most metals' empty p shells aren't projected on, so their neighbours' counts and shares take in part of that weight.", "The d shell of Pu is wide enough to take in part of the neighbours' states, so its weight in the filled states can be too high.", "The remaining notes are on the crystal's structure and ground state.", "With spin–orbit coupling a gap in r²SCAN+U is usually too narrow, so it needn't be nearer the real one than the gap without.", "r²SCAN+U can choose the wrong magnetic order, or give one to a crystal that really has none."], "caution": "The crystal's structure or ground state is in some doubt; see the notes after the results.", "values": {"filled_shells": {"K 3p": {"electrons_per_atom": 6.0, "centre_eV": -13.46, "lower_mark_eV": -13.5, "upper_mark_eV": -13.4}, "Pu 6d": {"electrons_per_atom": 1.8, "centre_eV": null, "lower_mark_eV": null, "upper_mark_eV": -2.3}, "Pu 5f": {"electrons_per_atom": 5.2, "centre_eV": -0.54, "lower_mark_eV": -2.3, "upper_mark_eV": 0.0}, "Cl 3p": {"electrons_per_atom": 5.4, "centre_eV": -2.6, "lower_mark_eV": -3.8, "upper_mark_eV": -1.6}}, "shares_within_0.3_eV_of_the_valence_band_top_percent": {"Pu 5f": 95, "Cl 3p": 4, "the rest": 1}, "shares_within_0.3_eV_of_the_conduction_band_bottom_percent": {"Pu 5f": 93, "Cl 3p": 4, "Pu 6d": 1, "the rest": 2}, "shares_of_the_highest_filled_state_percent": {"Pu 5f": 92, "Cl 3p": 8, "the rest": 1}, "shares_of_the_lowest_empty_state_percent": {"Pu 5f": 94, "Cl 3p": 2, "Pu 6d": 2, "the rest": 1}}, "structure": {"cell": {"a": 8.706, "b": 13.955, "c": 5.417}, "sites": [["K", "2a", 0, 0, 0], ["Pu", "4j", 0, 0.3032, 0.5], ["Cl", "2c", 0.5, 0, 0.5], ["Cl", "4i", 0, 0.2889, 0], ["Cl", "8q", 0.1871, 0.1379, 0.5]], "relaxed_in": "r²SCAN+U (U = 1 eV on Pu)", "starting_structure": "a calculated one from the Alexandria database"}, "ground_state": {"method": "r²SCAN+U", "program": "dft", "energy_above_hull_meV_per_atom": 58, "magnetic_order": "antiferromagnetic"}, "notes_on_the_results": {"notes": ["Part of Pu 6d lies far down, among the s bands, which pull its lower mark down to −14.8 eV, and can pull its centre too, which comes out at −5.70 eV, so neither is given as a value.", "The highest energy at which K 3p holds most of the states is −13.40 eV, and the next band begins 8.70 eV above that.", "The remaining notes are on the crystal's structure and ground state.", "The ground state's moments on plutonium are the spins alone, without the orbital moments that spin–orbit coupling brings. The real moments on plutonium, and their order, may be quite different, or they may vanish.", "The electrons with a U may settle in several states, and this is the lowest that a search found in this cell."]}, "run_times": {"this_property": ["r²SCAN+U single point with density of states (20 atoms, 4×4×4 k-mesh, 8×8×8 k-mesh for the density of states, spin-polarised): 2.5 min on 16 vCPUs (Intel Xeon)."]}}